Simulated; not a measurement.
{"series": "Loss of Et from PEtₙ as a radical, in the gas", "what_changes": "the number of ligands, n", "about": "These values are gathered from the members' own records, and the series may have further members that aren't given here. A pair of members is compared in the methods that have both. The methods disagree on it if two put it in opposite orders, each by more than any stated margin, and it's otherwise too close to tell if one is within that margin. Signs are counted likewise. A percentage is null where the mean size is within the margin. Agreement between methods doesn't show that they're right.", "quantities": [{"quantity": "the reaction's enthalpy at 298 K, in kJ/mol", "methods_and_checks": ["Single points, in Gaussian bases, on PBE0-D3(BJ) structures, with shared vibrational and spin–orbit terms. CCSD(T) is in a triple-zeta basis, with MP2's correction to quadruple zeta. A member may never have been made. The check that follows covers only the members that are marked as within it. On 36 measured main-group bond enthalpies (nearly all to H, halogens or alkyls, and none of them to Ga or In), ωB97M-V is off by a mean of 10 kJ/mol (3.1%), and passes the marks that were set beforehand."], "members": [{"member": "PEt3", "note": "It's within the check.", "ωB97M-V": 300.2, "PBE0-D3(BJ)": 285.0, "r²SCAN-D4": 265.3, "ωB97M(2)": 303.6, "CCSD(T)": 296.1}, {"member": "PEt2", "note": "It's within the check.", "ωB97M-V": 280.9, "PBE0-D3(BJ)": 271.3, "r²SCAN-D4": 256.5, "ωB97M(2)": 278.3, "CCSD(T)": 270.6}, {"member": "PEt", "note": "It's within the check.", "ωB97M-V": 261.8, "PBE0-D3(BJ)": 262.7, "r²SCAN-D4": 249.4, "ωB97M(2)": 252.9, "CCSD(T)": 244.9}], "agreement": {"margin": 4.0, "all methods": {"on_each_member's_sign": {"agree": 3, "disagree": 0}, "on_each_pair's_order": {"agree": 3, "disagree": 0}}, "PBE0-D3(BJ) against ωB97M-V": {"on_each_member's_sign": {"agree": 3, "disagree": 0}, "on_each_pair's_order": {"agree": 3, "disagree": 0}, "mean_difference": -7.97, "mean_absolute_difference_as_percent_of_the_mean_size": 3.0, "mean_absolute_difference_in_changes_between_members_as_percent_of_their_mean_size": 41.9}, "r²SCAN-D4 against ωB97M-V": {"on_each_member's_sign": {"agree": 3, "disagree": 0}, "on_each_pair's_order": {"agree": 3, "disagree": 0}, "mean_difference": -23.9, "mean_absolute_difference_as_percent_of_the_mean_size": 8.5, "mean_absolute_difference_in_changes_between_members_as_percent_of_their_mean_size": 58.6}, "ωB97M(2) against ωB97M-V": {"on_each_member's_sign": {"agree": 3, "disagree": 0}, "on_each_pair's_order": {"agree": 3, "disagree": 0}, "mean_difference": -2.7, "mean_absolute_difference_as_percent_of_the_mean_size": 1.8, "mean_absolute_difference_in_changes_between_members_as_percent_of_their_mean_size": 32.0}, "CCSD(T) against ωB97M-V": {"on_each_member's_sign": {"agree": 3, "disagree": 0}, "on_each_pair's_order": {"agree": 3, "disagree": 0}, "mean_difference": -10.4, "mean_absolute_difference_as_percent_of_the_mean_size": 3.7, "mean_absolute_difference_in_changes_between_members_as_percent_of_their_mean_size": 33.3}}}, {"quantity": "the length of the bond that breaks, in Å", "methods_and_checks": ["Relaxed in PBE0-D3(BJ), in the DFT code. On 33 measured gas-phase bond lengths, PBE0-D3(BJ) is off by a mean of 0.009 Å (0.5%), and passes the marks that were set beforehand."], "members": [{"member": "PEt3", "PBE0-D3(BJ)": 1.849}, {"member": "PEt2", "PBE0-D3(BJ)": 1.847}, {"member": "PEt", "PBE0-D3(BJ)": 1.84}]}]}